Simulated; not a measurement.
{"material": "amorphous Si₄O₅N₂", "defect": "Sb in place of Si", "method": "These results are calculated by density functional theory, in the hybrid HSE06 unless a key names another functional. The film is modelled by 6 periodic cells, with no surface, which were chosen from 32 for a low energy, a wide gap and few dangling bonds. First learned NEP potentials quenched them from the melt at about 4 K/ps and a chosen density, with springs against gas molecules, and the learned PET-MAD-S 1.6 annealed those. r²SCAN then aged each by keeping whichever of over 100 local disturbances lowered it, and r²SCAN+rVV10 relaxed it to zero stress. Plain r²SCAN then relaxed its atoms once more. Each site is a random Si atom of a cell. The film only relaxes about the defect, and isn't melted or annealed with it, so an impurity that was there during growth may be bonded otherwise. Our plane-wave PAW DFT code relaxed each charge at fixed volume and spin, first in r²SCAN (500 eV) from distorted starts and from the neighbouring charges' structures, and then in HSE06 (450 eV) from the best of those, at the k-point (¼, ¼, ¼), with Γ too for the band edges. Spin–orbit coupling and zero-point motion are left out. Charged cells have Kumagai and Oba's correction, and vertical levels that of Gake et al., both in our own code, with the film's dielectric constants from perturbation theory in r²SCAN, at Γ in one to three of its cells.", "known_error": "In our tests, mostly on vacancies, H and main-group guests in oxides and nitrides, a site's thermodynamic level in HSE06 moved by 0.05 eV in VASP at the same structures (root mean square), by 0.2 in a cell four times as large, and by 0.2 with 60% more starts, which moved a mean of six sites by 0.1. Most hardly moved, and a few by 1 eV or more. Those starts moved HSE06's vertical levels by 0.4 eV, and formation energies in both HSE06 and r²SCAN by 0.2, apart from two sites in Si₃N₄. Where we compared them, HSE06's gaps of such cells lay from about 1.5 eV under measured ones (SiO₂ and AlN) to about 1 over (Nb₂O₅), so whether a level near an edge is in a real film's gap isn't settled.", "check_against_measurements": "We found no measured level of an identified defect in an amorphous nitride. In HSE06, eleven vertical levels in amorphous oxides were 0.9 eV from measured absorption, photoemission and detrapping energies (root mean square), which misses our bar of 0.6, though an absorption also has the attraction that these leave out. The error in a change was 1.2 eV, against 2.1 for predicting none. HSE06's thermodynamic levels in two silicate glasses failed against redox potentials in melts: under 80% of pairs were in order, and changes were worse than predicting none. A melt compensates each charge and these cells don't, and the errors follow the defect's charge, by about 1 eV for each unit.", "warnings": ["Some of these results are doubtful; see the notes after them."], "definitions": "A level is the Fermi level at which two relaxed charges are equal in energy, whatever barrier lies between them. A vertical level keeps the atoms of its first charge, and has no attraction between electron and hole. Each method's edges are its own highest filled and lowest empty levels of the same cell with nothing added. They can be tail states, and they and the film's own traps can lie on the miscoordinated atoms that a fast quench leaves. U is the level at which a charge gains an electron less that at which it loses one. It is given only at sites where every carrier is on or beside the defect, and the spin on the Sb changes in both steps with no bond between anions made or broken, so its mean needn't be the difference of the mean levels. A carrier counts as spread if under about half of it lies in a sphere of 15 atoms' volume. So small a cell can't hold a shallow, hydrogen-like state. A state with no unpaired electron is spin-restricted. Each method has its own state of each charge, which is the lowest that it found, except that one with a spread carrier has to be 0.7 eV lower to count, and one with a carrier trapped elsewhere 0.5 eV. Charges that weren't tried can be lower, as the film itself can trap further carriers. A bond is any contact within 0.45 Å of the covalent radii's sum that no third atom bridges at over 80°. Formation energies have the Fermi level at the method's own valence edge, and exchange atoms with rhombohedral Sb and Si. They leave out what the glass itself gained, where undoing the defect shows a gain. If the Sb held all the change, its formal valence would be the charge plus 4. An atom's spin or share is that in its Voronoi cell.", "charges_tried": ["+1", "0", "−1"], "site": "2 of 6", "place_angstrom": [1.43, 5.33, 3.64], "bonds_of_the_Si_that_was_there_in_r2scan": "O at 1.60, O at 1.61, O at 1.63, O at 1.65 Å", "the_host_cells_atoms_by_number_of_bonds_in_r2scan": {"N": {"3": 20}, "O": {"2": 50}, "Si": {"4": 40}}, "structure_before_relaxing_made_from_the_r2scan_host": {"lattice_angstrom": [[11.634, -0.256, 0.171], [-0.246, 10.845, -0.217], [0.17, -0.221, 11.274]], "positions_angstrom": {"N1": [8.32, 10.47, 7.7], "N2": [6.98, 2.44, 10.48], "N3": [9.08, 9.71, 2.35], "N4": [3.96, 1.21, 9.97], "N5": [8.33, 8.08, 0.65], "N6": [2.62, 1.89, 1.25], "N7": [1.81, 10.09, 5.14], "N8": [1.41, 1.36, 3.61], "N9": [5.89, -0.08, 9.21], "N10": [10.74, 10.32, 4.77], "N11": [5.42, 3.19, 5.36], "N12": [10.48, 3.26, 8.0], "N13": [1.07, 9.55, 2.85], "N14": [8.21, -0.28, 4.99], "N15": [11.22, 9.08, 0.45], "N16": [10.86, 7.43, 2.22], "N17": [5.6, 4.95, 9.58], "N18": [10.18, 1.37, 3.58], "N19": [5.34, 3.08, 8.09], "N20": [-0.11, 7.8, 4.72], "O21": [5.24, 10.31, 4.9], "O22": [11.15, 0.43, 7.83], "O23": [4.52, 2.61, 2.85], "O24": [7.87, 3.74, 8.15], "O25": [1.38, 0.36, 10.49], "O26": [5.9, 7.86, 4.61], "O27": [11.75, 2.07, 5.91], "O28": [9.12, 4.36, 5.88], "O29": [1.71, 5.86, 5.17], "O30": [5.25, 1.02, 0.85], "O31": [6.88, 5.55, 5.53], "O32": [10.81, 0.75, 0.96], "O33": [8.95, 2.41, 1.3], "O34": [11.31, 6.09, 7.1], "O35": [4.63, 5.37, 6.89], "O36": [10.32, 8.5, 7.99], "O37": [0.43, 4.8, 9.52], "O38": [9.09, 1.88, 6.39], "O39": [10.16, 10.27, 9.82], "O40": [7.41, 8.49, 9.22], "O41": [11.44, 5.17, 3.67], "O42": [3.54, 6.33, 0.11], "O43": [1.93, 2.99, 10.53], "O44": [6.6, 1.35, 3.65], "O45": [4.68, 5.6, 4.21], "O46": [3.8, 8.44, 5.98], "O47": [1.3, 2.67, 8.06], "O48": [5.39, 4.92, 1.01], "O49": [9.62, 3.59, 10.44], "O50": [6.78, 3.88, 3.09], "O51": [9.83, 5.87, 9.06], "O52": [6.67, 6.44, 2.63], "O53": [2.02, 3.88, 3.31], "O54": [6.73, 1.18, 6.71], "O55": [2.93, 9.96, 7.92], "O56": [6.09, 7.11, 11.06], "O57": [4.26, 7.54, 2.4], "O58": [2.06, 6.27, 2.49], "O59": [3.76, 0.11, 2.95], "O60": [8.78, 6.82, 6.79], "O61": [7.9, 4.72, 0.89], "O62": [6.95, 9.66, 11.48], "O63": [6.14, 9.01, 7.02], "O64": [4.24, 1.04, 7.07], "O65": [9.13, 6.36, 4.19], "O66": [6.45, 9.67, 2.68], "O67": [0.09, 3.08, 1.82], "O68": [2.95, 4.62, 8.71], "O69": [2.01, 8.18, 0.84], "O70": [1.51, 8.06, 6.86], "Si71": [2.51, 9.27, 6.49], "Si72": [5.29, 8.89, 5.67], "Si73": [1.54, 2.6, 2.43], "Si74": [11.56, 1.11, 4.63], "Si75": [6.72, -0.16, 4.16], "Si76": [0.34, 9.4, 4.43], "Si77": [10.49, 4.37, 9.31], "Si78": [3.0, 7.06, 1.46], "Si79": [7.26, 8.17, 10.78], "Si80": [9.61, -0.23, 3.99], "Si81": [10.37, 1.9, 1.97], "Si82": [0.77, 6.97, 5.93], "Si83": [4.51, 4.57, 8.3], "Si84": [0.61, 8.67, 1.5], "Si85": [8.27, 3.31, 0.14], "Si86": [5.83, 2.75, 3.75], "Si87": [5.39, 4.93, 5.53], "Si88": [6.72, 4.99, 1.93], "Si89": [8.46, 5.8, 5.57], "Si90": [2.5, 1.51, 10.84], "Si91": [2.34, -0.09, 3.72], "Si92": [1.65, 3.8, 9.18], "Si93": [5.25, 5.72, 11.05], "Si94": [8.2, 0.55, 6.51], "Si95": [11.58, -0.48, 11.16], "Si96": [4.25, 0.28, 8.54], "Si97": [6.59, 3.53, 9.15], "Si98": [11.54, 2.0, 7.51], "Si99": [5.68, 1.1, 10.53], "Si100": [7.59, 9.44, 1.58], "Si101": [9.94, 10.1, 8.23], "Si102": [10.06, 6.89, 7.78], "Si103": [6.86, 9.72, 8.29], "Si104": [9.06, 3.33, 7.1], "Si105": [5.33, 6.9, 3.45], "Si106": [5.42, 2.12, 6.72], "Si107": [4.08, 1.36, 1.93], "Si108": [10.67, 6.61, 3.7], "Si109": [9.84, 8.48, 1.32], "Sb110": [1.43, 5.33, 3.64]}}, "gap_in_hse06_ev": 5.33, "gap_in_r2scan_ev": 4.35, "levels": [{"charges": "+1/0", "above_valence_edge_in_hse06_ev": 1.3, "below_conduction_edge_in_hse06_ev": 4.03, "above_valence_edge_in_r2scan_ev": 0.52}, {"charges": "0/−1", "above_valence_edge_in_hse06_ev": 2.16, "below_conduction_edge_in_hse06_ev": 3.17, "above_valence_edge_in_r2scan_ev": 1.47}], "vertical_levels": [{"from_charge": "+1", "to_charge": "0", "above_valence_edge_in_hse06_ev": 3.3, "below_conduction_edge_in_hse06_ev": 2.03}, {"from_charge": "0", "to_charge": "+1", "above_valence_edge_in_hse06_ev": -0.31, "below_conduction_edge_in_hse06_ev": 5.64, "notes_on_hse06": ["Here it lies within the valence band."]}, {"from_charge": "0", "to_charge": "−1", "above_valence_edge_in_hse06_ev": 3.55, "below_conduction_edge_in_hse06_ev": 1.77}, {"from_charge": "−1", "to_charge": "0", "above_valence_edge_in_hse06_ev": 0.83, "below_conduction_edge_in_hse06_ev": 4.49}], "u_by_charge_in_hse06_ev": {"0": 0.86}, "states_in_hse06": [{"charge": "+1", "unpaired_electrons": 0, "lowest_of_the_charges_tried_at_fermi_levels": "below 1.30 eV", "formation_energy_in_r2scan_ev": 5.68, "correction_included_in_hse06_ev": 0.53, "bonds_of_the_added_Sb": "O at 1.83, O at 1.84, O at 1.87, O at 1.88 Å", "other_minima": [{"uncorrected_energy_over_this_in_hse06_ev": 1.27, "unpaired_electrons": 2, "carriers": "some trapped elsewhere in the film"}], "unpaired_electrons_tried_in_either_method": [0, 2], "starts": {"HSE06": 2, "r²SCAN": 15}, "largest_force_ev_per_angstrom": 0.025, "relaxed_positions_of_atoms_that_moved_over_0.15_angstrom": {"O29": [1.73, 5.88, 5.44], "O32": [10.97, 0.84, 0.97], "O41": [11.2, 5.15, 3.73], "O53": [2.28, 3.7, 3.29], "O58": [1.95, 6.21, 2.19], "O65": [9.05, 6.5, 4.28], "Si82": [0.71, 7.05, 6.06]}}, {"charge": "0", "unpaired_electrons": 1, "carriers": "on or beside the defect", "lowest_of_the_charges_tried_at_fermi_levels": "above 1.30 eV and below 2.16 eV", "formation_energy_in_r2scan_ev": 6.21, "bonds_of_the_added_Sb": "O at 1.88, O at 1.94, O at 1.99, O at 2.03 Å", "atoms_with_most_spin": [{"atom": "Sb110", "spin": 0.4}, {"atom": "O29", "spin": 0.22, "from_the_added_atom_angstrom": 2.0, "bonds": "Si at 1.62, Sb at 2.03 Å"}, {"atom": "O58", "spin": 0.21, "from_the_added_atom_angstrom": 2.0, "bonds": "Si at 1.61, Sb at 1.99 Å"}], "unpaired_electrons_tried_in_either_method": [1], "starts": {"HSE06": 1, "r²SCAN": 15}, "largest_force_ev_per_angstrom": 0.016, "relaxed_positions_of_atoms_that_moved_over_0.15_angstrom": {"O26": [5.69, 7.83, 4.56], "O29": [1.68, 5.8, 5.65], "O34": [11.2, 6.17, 7.22], "O42": [3.66, 6.56, -0.25], "O53": [2.15, 3.71, 3.46], "O56": [6.26, 7.07, 11.01], "O57": [4.08, 7.36, 2.34], "O58": [2.08, 5.72, 1.69], "O70": [1.4, 8.2, 6.99], "Si78": [2.98, 6.95, 1.16], "Si82": [0.72, 7.02, 6.12], "Si93": [5.33, 5.76, 10.91], "Si102": [9.92, 6.92, 7.88], "Si105": [5.2, 6.85, 3.39], "Sb110": [1.74, 5.53, 3.65]}}, {"charge": "−1", "unpaired_electrons": 0, "carriers": "on or beside the defect", "lowest_of_the_charges_tried_at_fermi_levels": "above 2.16 eV", "formation_energy_in_r2scan_ev": 7.68, "correction_included_in_hse06_ev": 0.21, "bonds_of_the_added_Sb": "O at 1.99, O at 2.02, O at 2.07, O at 2.09 Å", "unpaired_electrons_tried_in_either_method": [0, 2], "starts": {"HSE06": 1, "r²SCAN": 20}, "largest_force_ev_per_angstrom": 0.026, "relaxed_positions_of_atoms_that_moved_over_0.15_angstrom": {"N6": [2.57, 1.63, 1.12], "N7": [1.8, 10.27, 5.1], "N8": [1.39, 1.55, 3.51], "O25": [1.36, 0.25, 10.38], "O29": [1.95, 6.33, 5.66], "O33": [8.9, 2.26, 1.19], "O34": [11.3, 6.25, 7.2], "O41": [11.52, 5.16, 3.95], "O46": [3.7, 8.58, 6.06], "O53": [2.21, 4.01, 2.29], "O55": [2.91, 10.12, 7.95], "O58": [2.16, 6.47, 2.8], "O67": [-0.01, 3.03, 1.65], "O70": [1.25, 8.53, 6.99], "Si71": [2.44, 9.49, 6.5], "Si73": [1.52, 2.61, 2.12], "Si82": [0.77, 7.25, 6.11], "Si90": [2.49, 1.4, 10.73], "Si91": [2.29, 0.05, 3.67], "Si108": [10.8, 6.59, 3.81], "Sb110": [1.83, 4.98, 4.07]}}], "notes_on_the_results": {"warnings": ["HSE06 often shares a hole between two O in silica, as at five of our six sites of Al there, where spin resonance finds it on one."]}}